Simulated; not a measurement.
{"formula": "YMg4Au5", "space_group": "P4/mmm", "property": "relaxed structure and formation energy", "method": {"name": "r²SCAN", "program": "our DFT code", "known_error": "On alloys and other crystals with few anions or none in our tests, it missed measured formation enthalpies by 0.05 eV per atom and volumes by 1.5% on average. Its competing phases and elements may have used any of our builds. Put on one zero, their energies agreed within 0.13 meV per atom in nine of ten, but about one magnetic run in fifty ended in another state."}, "notes": ["A learned potential took the relaxation's first steps, and DFT finished it. No distortion of lower symmetry was looked for, except any that an order of spins or orbitals brings, so the crystal may be unstable against one.", "The values with spin–orbit coupling rest on a further run, with no atom moved. All the others leave it out. In our tests on six compounds, our DFT code and VASP differed by 0.01 eV per atom on average in the coupling's effect on the formation energy.", "The hull is built from a list of measured and predicted phases of these elements, in the same method. Most of those were relaxed by a learned potential and then loosely by DFT, which in a few left the potential's cell as it was.", "In our tests the cohesive energies of 22 transition metals missed by 0.4 eV per atom on average, and a compound carries its elements' errors in proportion.", "The states at the Fermi level are averaged over about 0.1 eV.", "A label such as Mg1 counts that element's sites, in the structure's order.", "The formation energy is relative to hcp Y (ferromagnetic in r²SCAN, unlike the real metal; the moments lower that metal by about 40 meV per Y atom), hcp Mg and fcc Au.", "Our list of phases has no other structure of this formula, so none was compared."], "values": {"formation_energy_eV_per_atom": -0.666, "energy_above_hull_meV_per_atom": 28, "cohesive_energy_eV_per_atom": 3.47, "band_gap_eV": 0.0, "states_at_fermi_level_per_eV_per_atom": 0.36, "unenhanced_sommerfeld_coefficient_mJ_per_K2_per_mol_of_atoms": 0.84, "density_g_per_cm3": 10.46, "volume_Å3_per_atom": 18.6, "magnetic_order": "none", "formation_energy_with_spin_orbit_eV_per_atom": -0.676, "band_gap_with_spin_orbit_eV": 0.0, "states_at_fermi_level_with_spin_orbit_per_eV_per_atom": 0.37, "dimensions_of_bonding": 3, "is_polar": false, "nearest_neighbours_Å": {"Mg–Au": 2.84, "Y–Au": 3.06}, "neighbours": {"Y": "8 Au at 3.06 Å and 4 Y at 3.35 Å", "Mg1": "8 Au (4 at 2.85 and 4 at 2.86 Å) and 5 Mg (1 at 3.16 and 4 at 3.35 Å)", "Mg2": "8 Au (4 at 2.84 and 4 at 2.85 Å) and 6 Mg (1 at 3.14, 1 at 3.16 and 4 at 3.35 Å)", "Au1": "8 Mg at 2.84 Å and 6 Au (2 at 3.15 and 4 at 3.35 Å)", "Au2": "4 Mg at 2.86 Å, 4 Y at 3.06 Å and 5 Au (1 at 3.19 and 4 at 3.35 Å)", "Au3": "8 Mg at 2.85 Å and 6 Au (1 at 3.15, 1 at 3.19 and 4 at 3.35 Å)"}, "shortest_distances_of_other_pairs_Å": {"Y–Mg": 3.53}, "lowest_mixture_of_other_formulas": [{"formula": "MgAu", "space_group": "Pm-3m", "share_of_atoms": 0.6, "formation_energy_eV_per_atom": -0.61, "structure_is_from": "the Materials Project"}, {"formula": "YMgAu2", "space_group": "P6_3/mmc", "share_of_atoms": 0.4, "formation_energy_eV_per_atom": -0.819, "structure_is_from": "OQMD"}], "energy_above_that_mixture_meV_per_atom": 28}, "structure": {"cell": {"a": 3.354, "c": 16.535}, "sites": [["Y", "1a", 0, 0, 0], ["Mg", "2g", 0, 0, 0.2136], ["Mg", "2g", 0, 0, 0.405], ["Au", "1d", 0.5, 0.5, 0.5], ["Au", "2h", 0.5, 0.5, 0.117], ["Au", "2h", 0.5, 0.5, 0.3097]], "relaxed_in": "r²SCAN", "before_relaxation": {"source": "a calculated one from the Alexandria database", "space_group": "P4/mmm", "cell": {"a": 3.403, "c": 16.537}, "sites": [["Y", "1a", 0, 0, 0], ["Mg", "2g", 0, 0, 0.2126], ["Mg", "2g", 0, 0, 0.4047], ["Au", "1d", 0.5, 0.5, 0.5], ["Au", "2h", 0.5, 0.5, 0.1167], ["Au", "2h", 0.5, 0.5, 0.3087]]}}, "notes_on_the_results": {"notes": ["The relaxed crystal is itself among the listed phases, one from Alexandria.", "No lower state came from starting with parallel spins."]}, "run_times": {"relaxation_and_ground_state": ["The learned potential PET-MAD, first guess at the structure, which DFT may not use (10 atoms): 12 s on 4 vCPUs (AMD EPYC).", "Our DFT code, r²SCAN single point, 5 runs (10 atoms): from 10 s (256 k-points, light settings) to 18 s (256 k-points, spin-polarised, light settings) on 4 vCPUs (AMD EPYC), summing to 74 s.", "Our DFT code, r²SCAN relaxation, 2 runs (10 atoms): 11 s (484 k-points, 4 steps) and 12 s (256 k-points, 5 steps) on 16 vCPUs (AMD EPYC).", "Our DFT code, r²SCAN single point with band energies (10 atoms, 288 k-points, bands at 141 k-points): 13 s on 16 vCPUs (AMD EPYC).", "Our DFT code, r²SCAN single point with density of states (10 atoms, 98 k-points, 784-point k-mesh for the density of states): 28 s on 4 vCPUs (AMD EPYC).", "Our DFT code, r²SCAN+SOC single point with density of states (10 atoms, 98 k-points, 784-point k-mesh for the density of states): 21 s on 16 vCPUs (AMD EPYC).", "Together these used 23 vCPU-minutes."]}}